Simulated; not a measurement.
{"formula": "KI", "space_group": "Fm-3m", "property": "the bulk modulus, at the volume where the RPA's energy is least", "method": {"name": "the RPA on the bulk modulus, starting from the crystal as relaxed in r²SCAN+rVV10", "program": "VASP 6.6.1; our DFT code", "by_quantity": ["bulk modulus: RPA"], "in_general": "Exact exchange plus correlation in the random-phase approximation (RPA), on r²SCAN's orbitals, at five volumes, without vibrations. The ground state's own method gives the curve's shape. Against measurements listed by Goldzak et al. (2022) and Levämäki et al. (2014), it missed on average by 2% for seven simple insulators, 4% for ten nonmagnetic transition metals and 7% for five soft metals. r²SCAN missed by 3, 8 and 6%. VASP gives the exchange and correlation energies, or our DFT code for a soft metal, and in a check the other repeats them. Our own scripts choose the cells, combine and extrapolate the runs, and fit the curve.", "caveats": ["The error is judged from the energies' scatter and their changes with the settings, and from the error of the volume, on which a modulus depends steeply. It leaves out the RPA's own error."]}, "notes": ["VASP calculated the energy by the RPA, with exact exchange, on r²SCAN's orbitals, at 35.19, 38.89, 42.98, 47.50 and 52.49 Å³ per atom.", "The error is judged from the energies' scatter and their changes with the settings, and from the error of the volume, on which a modulus depends steeply. It leaves out the RPA's own error. The calculations went as far as 64 k-points."], "values": {"bulk_modulus_by_the_RPA_in_GPa": 13}, "structure": {"cell": {"a": 7.006}, "sites": [["K", "4a", 0, 0, 0], ["I", "4b", 0.5, 0.5, 0.5]], "relaxed_in": "r²SCAN+rVV10", "starting_structure": "a measured one from the Crystallography Open Database"}, "notes_on_the_results": {"notes": ["Bulk modulus by the RPA: 13 ± 1 GPa, at zero pressure and without vibrations. That is at 43.11 Å³ per atom, where its energy is least.", "From the same cells r²SCAN+rVV10 gives 14 GPa, at its own 42.98 Å³ per atom. The two methods' own moduli differ by no more than the error, so this doesn't settle which is the larger.", "At those volumes the RPA's energy lies 90, 19, 0, 15 and 56 meV per atom above the lowest of them, and r²SCAN+rVV10's figures are 91, 21, 0, 17 and 62.", "r²SCAN+rVV10's curve is scaled and tilted to fit the RPA's energies, which scatter about it by 1.4 meV per atom. The symmetry is kept, so nothing here tests whether the crystal is stable."], "on_the_method": {"uncertainty_of_the_calculation": {"bulk modulus": "1.0 GPa"}}}, "run_times": {"this_calculation": ["Our DFT code, r²SCAN+rVV10 relaxation in a fixed cell, 5 runs (2 atoms, 432 k-points, 1 step): 3 to 8 s each on 4 vCPUs, summing to 26 s."]}}